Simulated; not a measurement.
{"material": "amorphous SiO₂/largely crystalline HfO₂ with an oxide layer of In, at 3.6×10¹⁴ cations/cm²", "family": "thinner and thicker dipole layers between amorphous silica and largely crystalline hafnia", "design": {"dopant": "In", "codopant": null, "share": 50, "cations": 4}, "added_cations_1e14_per_cm2": {"In": 3.63}, "method": "Learned potentials made this structure. NEP89 quenched the two films, and PET-MAD relaxed them, and then, with every mass set to 25 u, melted the middle of the stack at 5000 K, held it at 3200 K for 4.5 ps, cooled it to 1400 K in 9 ps and then to 100 K, and relaxed it. r²SCAN at 500 eV (PAW, Γ point, dipole correction) then relaxed it for up to 12 steps, towards 0.12 eV/Å. Atoms tagged 0 stayed where the potentials put them, and those tagged 2 moved as one body. The undoped stacks' and crystalline oxides' values were calculated beforehand in the DFT code, with the same PAW files. A threshold shift is the vacuum step of a blank, which is the same stack with a layer of HfO₂, less this stack's. The blank's layer has as many cations as this one. What HSE06 adds to the blank is taken from a blank with eight. No cell was tested for whether bonds still join the silica to the hafnia.", "check_against_measurements": "At this dose the method failed its check. With La, Al and Y, mean shifts from the blank were 0.165 V off, where predicting no shift gives 0.166, though the three came out in the measured order. From the stack with no layer, which wasn't the check's zero, they were 0.05 V off. The measured values were interpolated or scaled from other doses, and the other elements and quantities are unchecked at this one. No measured shift was compared for In.", "limits": "There is no silicon channel, gate metal or fixed charge, and the layer was put at the interface by hand. The potentials have no explicit long-range electrostatics. PET-MAD's energies favour large dipoles more than r²SCAN's do, so it probably exaggerates differences between layers. The slab's free faces can set its gap. The melt's height is fixed by an assumed volume for each oxide, which the added thickness mostly repeats.", "note": "This is one small glass. Its step scatters from glass to glass by 0.6 to 1.2 V, depending on the layer, so only the mean of many is a prediction. A state's shares are as the DFT code divides it among the atoms, and another division would give other shares.", "zero_of_the_shifts": "The blank only adds HfO₂ to HfO₂, which should shift nothing, yet its vacuum step lies 0.21 ± 0.05 V from that of the stack with no layer, for an unknown cause. So the zero of these shifts is unsure by about that much, and those from the blank were mostly more negative than the measured ones. This layer's mean shift is negative from the blank and positive from the stack with no layer, so the calculation doesn't show which way it moves a threshold.", "threshold_shift_of_all_cells_V": {"mean": -0.152, "standard_error": 0.062, "cells": 127, "mean_from_the_stack_with_no_layer": 0.06}, "r2SCAN": {"vacuum_step_hafnia_less_silica_eV": -1.094, "slab_gap_eV": 2.906, "highest_filled_state_shares": {"O": 0.95, "Si": 0.0, "Hf": 0.05, "In": 0.0}, "lowest_empty_state_shares": {"O": 0.46, "Si": 0.03, "Hf": 0.03, "In": 0.48}, "threshold_shift_V": -0.297, "largest_force_left_eV_per_angstrom": 0.102, "dopants": {"In": {"effective_coordination_number": 4.46, "oxygen_bond_angstrom": 2.093, "share_of_its_oxygens_on_Si": 0.72, "share_of_its_oxygens_on_Hf": 0.44}}, "Si_O_Si_bridges": 39, "oxygens_on_one_Si": 18, "O_O_bonds": 0}, "structure_from_the_learned_potentials": {"cell_angstrom": [10.5, 10.5, 28.0], "elements": "O O O O O O O O O O Si O O Si O Si O Si Si Si O O Si O Si Si O O O O O O O O O Si Si Si Si O O O O Si Si Si Si O O O O O O Si O Si Si Si O Si Si O O O Si O O O O O O O O O Hf O O Hf O O O O Hf Hf O Hf Hf O O O O O O O Hf Hf Hf O O O Hf O O O O Hf O O O O O Hf Hf O O O O Hf O O O Hf Hf O O Hf Hf O O O Hf O Hf O O Hf Hf O Hf O Hf O O O O O O O In In O In In O", "tags": "1111110101100110011011001100011111101000000011001010110101000101010000002122121222221111211211111221122111122212122222112121221122222111112122111111111111", "positions_angstrom": [[3.002, 6.301, 12.726], [7.136, 9.562, 12.581], [8.253, 9.533, 10.094], [0.15, 10.252, 10.829], [10.103, 4.052, 10.344], [9.62, 1.082, 16.401], [4.453, 9.65, 6.832], [9.987, 0.429, 13.123], [8.537, 1.467, 6.383], [9.269, 6.234, 11.381], [3.442, 5.24, 11.644], [7.376, 3.233, 5.07], [0.946, 4.693, 7.072], [4.279, 3.966, 14.062], [8.51, 2.256, 11.9], [6.876, 3.673, 8.993], [5.668, 2.308, 6.595], [7.347, 8.328, 16.915], [1.061, 3.417, 10.488], [7.638, 4.477, 6.111], [7.557, 4.685, 10.063], [6.959, 2.128, 9.484], [7.037, 1.801, 5.855], [3.736, 7.984, 8.89], [0.41, 0.177, 15.906], [9.713, 10.024, 9.542], [4.227, 7.091, 6.484], [0.634, 2.072, 6.663], [2.06, 8.692, 6.965], [9.588, 8.456, 12.625], [4.34, 4.084, 12.416], [4.341, 5.989, 10.539], [5.864, 0.114, 10.656], [0.75, 2.354, 11.716], [10.429, 6.47, 14.009], [10.15, 5.696, 7.095], [9.25, 6.855, 12.895], [1.544, 3.213, 7.401], [5.978, 0.838, 9.242], [6.539, 0.26, 5.478], [0.088, 8.867, 8.797], [5.784, 6.479, 8.46], [7.687, 3.846, 7.609], [4.573, 2.698, 7.721], [6.887, 9.37, 11.032], [4.962, 7.179, 9.665], [0.469, 8.68, 7.215], [9.09, 5.178, 5.97], [6.018, 8.061, 10.545], [5.279, 3.87, 8.635], [1.905, 7.2, 15.744], [10.352, 9.984, 6.44], [2.187, 4.47, 10.957], [0.183, 9.665, 12.319], [9.738, 0.863, 8.57], [9.931, 2.027, 12.647], [5.798, 6.813, 6.853], [9.097, 5.253, 10.084], [4.536, 1.378, 8.677], [9.944, 0.983, 6.969], [3.575, 8.362, 7.302], [7.872, 6.606, 13.672], [6.461, 5.6, 6.024], [1.635, 9.222, 12.769], [6.073, 9.755, 6.694], [6.016, 8.083, 17.848], [9.519, 5.755, 8.589], [6.605, 8.215, 6.542], [3.15, 3.108, 7.06], [6.627, 10.364, 8.11], [1.504, 2.949, 8.989], [10.481, 7.232, 6.698], [4.676, 1.319, 21.113], [1.347, 10.259, 17.216], [1.174, 8.04, 22.502], [1.172, 9.294, 20.919], [8.38, 9.297, 17.658], [6.423, 5.456, 21.402], [7.577, 3.826, 14.33], [1.176, 6.569, 21.115], [6.422, 4.081, 22.872], [8.17, 9.296, 20.92], [9.924, 5.458, 21.402], [4.676, 2.789, 22.504], [4.395, 10.474, 16.996], [1.24, 4.016, 18.815], [8.528, 2.763, 15.874], [9.977, 5.142, 19.235], [8.174, 6.572, 21.112], [1.358, 5.236, 17.184], [10.088, 0.006, 19.311], [1.177, 4.043, 20.922], [7.369, 4.27, 16.839], [6.395, 0.121, 19.26], [1.112, 9.135, 18.831], [2.792, 1.365, 17.658], [4.794, 9.389, 18.733], [2.926, 1.641, 22.93], [2.924, 4.082, 22.881], [4.47, 5.468, 17.246], [8.208, 4.355, 18.726], [9.919, 1.643, 22.93], [2.926, 6.893, 22.93], [6.347, 4.89, 19.294], [7.366, 1.197, 14.642], [7.046, 5.504, 15.17], [9.964, 2.771, 14.096], [6.423, 9.333, 22.878], [8.174, 1.324, 21.104], [4.674, 6.571, 21.111], [2.929, 0.078, 19.247], [9.922, 0.206, 21.403], [4.567, 4.084, 18.64], [6.423, 6.89, 22.929], [9.924, 6.892, 22.928], [4.68, 9.296, 20.917], [4.671, 4.044, 20.921], [2.924, 0.207, 21.402], [1.197, 2.616, 17.392], [8.184, 6.918, 16.497], [1.173, 1.319, 21.119], [2.878, 6.545, 17.417], [4.676, 8.04, 22.502], [8.908, 2.596, 18.46], [2.924, 9.334, 22.871], [8.174, 2.79, 22.498], [5.593, 1.228, 15.952], [7.099, 1.577, 17.072], [8.174, 4.048, 20.916], [6.428, 1.64, 22.927], [8.173, 8.041, 22.503], [9.922, 4.084, 22.874], [6.426, 0.204, 21.402], [9.816, 4.48, 16.06], [2.964, 2.802, 19.101], [10.422, 6.476, 16.265], [8.297, 0.57, 18.492], [10.234, 9.34, 15.24], [1.174, 2.792, 22.506], [3.082, 8.155, 18.571], [2.925, 5.454, 21.407], [9.919, 9.334, 22.875], [4.486, 2.554, 17.079], [2.824, 3.998, 14.688], [2.875, 5.316, 19.236], [5.207, 5.168, 14.643], [1.574, 1.135, 15.253], [5.074, 2.474, 14.246], [1.102, 3.225, 15.336], [6.838, 2.368, 13.001], [0.382, 7.574, 17.914], [1.82, 7.487, 13.742], [8.308, 9.759, 14.271], [6.83, 9.069, 15.56]]}, "structure_after_r2SCAN": {"cell_angstrom": [10.5, 10.5, 28.0], "elements": "O O O O O O O O O O Si O O Si O Si O Si Si Si O O Si O Si Si O O O O O O O O O Si Si Si Si O O O O Si Si Si Si O O O O O O Si O Si Si Si O Si Si O O O Si O O O O O O O O O Hf O O Hf O O O O Hf Hf O Hf Hf O O O O O O O Hf Hf Hf O O O Hf O O O O Hf O O O O O Hf Hf O O O O Hf O O O Hf Hf O O Hf Hf O O O Hf O Hf O O Hf Hf O Hf O Hf O O O O O O O In In O In In O", "tags": "1111110101100110011011001100011111101000000011001010110101000101010000002122121222221111211211111221122111122212122222112121221122222111112122111111111111", "positions_angstrom": [[3.136, 6.129, 12.828], [7.221, 9.5, 12.562], [8.282, 9.529, 10.08], [0.209, 10.299, 10.773], [10.158, 4.047, 10.387], [9.899, 0.952, 16.237], [4.453, 9.65, 6.832], [10.25, 0.365, 13.108], [8.537, 1.467, 6.383], [9.328, 6.258, 11.31], [3.537, 5.175, 11.636], [7.376, 3.233, 5.07], [0.946, 4.693, 7.072], [4.502, 3.795, 13.922], [8.741, 2.091, 11.792], [6.876, 3.673, 8.993], [5.668, 2.308, 6.595], [7.586, 8.238, 16.776], [1.132, 3.434, 10.483], [7.638, 4.477, 6.111], [7.594, 4.648, 10.077], [6.956, 2.131, 9.493], [7.037, 1.801, 5.855], [3.736, 7.984, 8.89], [0.682, 0.039, 15.749], [9.726, 10.033, 9.532], [4.227, 7.091, 6.484], [0.634, 2.072, 6.663], [2.06, 8.692, 6.965], [9.735, 8.441, 12.542], [4.438, 3.946, 12.276], [4.386, 6.01, 10.557], [5.916, 0.129, 10.671], [0.947, 2.319, 11.664], [10.593, 6.418, 13.885], [10.15, 5.696, 7.095], [9.384, 6.836, 12.829], [1.544, 3.213, 7.401], [5.978, 0.838, 9.242], [6.539, 0.26, 5.478], [0.088, 8.867, 8.797], [5.784, 6.479, 8.46], [7.687, 3.846, 7.609], [4.573, 2.698, 7.721], [6.925, 9.363, 11.019], [4.972, 7.193, 9.662], [0.469, 8.68, 7.215], [9.09, 5.178, 5.97], [6.032, 8.085, 10.513], [5.279, 3.87, 8.635], [2.14, 7.096, 15.635], [10.352, 9.984, 6.44], [2.242, 4.511, 10.913], [0.359, 9.622, 12.213], [9.738, 0.863, 8.57], [10.143, 1.94, 12.575], [5.798, 6.813, 6.853], [9.134, 5.221, 10.076], [4.536, 1.378, 8.677], [9.944, 0.983, 6.969], [3.575, 8.362, 7.302], [8.018, 6.603, 13.617], [6.461, 5.6, 6.024], [1.827, 9.118, 12.522], [6.073, 9.755, 6.694], [6.257, 7.927, 17.683], [9.519, 5.755, 8.589], [6.605, 8.215, 6.542], [3.15, 3.108, 7.06], [6.627, 10.364, 8.11], [1.504, 2.949, 8.989], [10.481, 7.232, 6.698], [5.002, 1.137, 20.941], [1.633, 10.125, 17.053], [1.5, 7.858, 22.331], [1.497, 9.112, 20.748], [8.636, 9.174, 17.529], [6.749, 5.273, 21.23], [7.842, 3.756, 14.178], [1.502, 6.386, 20.943], [6.748, 3.899, 22.701], [8.496, 9.114, 20.748], [10.249, 5.275, 21.231], [5.002, 2.606, 22.332], [4.667, 10.3, 16.843], [1.57, 3.882, 18.645], [8.778, 2.645, 15.745], [10.312, 4.975, 19.081], [8.499, 6.389, 20.94], [1.655, 5.133, 17.051], [10.391, -0.137, 19.144], [1.503, 3.861, 20.751], [7.604, 4.138, 16.7], [6.681, -0.042, 19.1], [1.397, 8.984, 18.658], [3.112, 1.218, 17.494], [5.06, 9.239, 18.58], [3.251, 1.459, 22.758], [3.249, 3.9, 22.709], [4.818, 5.298, 17.041], [8.53, 4.235, 18.553], [10.245, 1.46, 22.758], [3.252, 6.71, 22.758], [6.664, 4.735, 19.133], [7.665, 1.129, 14.493], [7.236, 5.375, 15.058], [10.182, 2.717, 14.001], [6.749, 9.15, 22.706], [8.5, 1.142, 20.932], [5.0, 6.389, 20.939], [3.24, -0.078, 19.083], [10.247, 0.024, 21.231], [4.915, 3.91, 18.435], [6.748, 6.708, 22.758], [10.25, 6.71, 22.757], [5.006, 9.113, 20.746], [4.997, 3.861, 20.75], [3.249, 0.024, 21.231], [1.498, 2.468, 17.246], [8.403, 6.842, 16.328], [1.499, 1.137, 20.948], [3.221, 6.373, 17.228], [5.001, 7.858, 22.33], [9.172, 2.468, 18.266], [3.25, 9.151, 22.7], [8.5, 2.608, 22.327], [5.912, 0.998, 15.782], [7.37, 1.418, 16.931], [8.5, 3.866, 20.745], [6.754, 1.457, 22.755], [8.499, 7.858, 22.332], [10.248, 3.902, 22.702], [6.752, 0.021, 21.23], [10.061, 4.372, 15.996], [3.297, 2.65, 18.923], [10.673, 6.369, 16.159], [8.58, 0.438, 18.363], [10.51, 9.188, 15.102], [1.5, 2.61, 22.335], [3.349, 7.99, 18.378], [3.25, 5.272, 21.235], [10.245, 9.151, 22.703], [4.814, 2.368, 16.909], [3.103, 3.792, 14.658], [3.229, 5.157, 19.044], [5.439, 5.013, 14.442], [1.829, 0.985, 15.063], [5.325, 2.318, 14.083], [1.343, 3.065, 15.217], [7.066, 2.293, 12.858], [0.543, 7.469, 17.795], [1.971, 7.482, 13.656], [8.544, 9.674, 14.161], [7.039, 9.125, 15.501]]}, "run_times": ["melt and quench of 2 cells with the learned potential PET-MAD, 64 runs (154 atoms): 1,990 to 5,156 s each on 4 vCPUs (AMD EPYC, Intel Xeon).", "r²SCAN relaxation, 127 runs (154 atoms): 94 to 569 s each on 16 vCPUs (AMD EPYC, Intel Xeon).", "HSE06 single point, 4 runs (154 atoms): 332 to 412 s each on 16 vCPUs (AMD EPYC)."]}